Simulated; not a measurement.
{"formula": "CsScInTe3", "space_group": "P2_1/m", "property": "relaxed structure and formation energy", "method": {"name": "r²SCAN+rVV10", "program": "dft"}, "notes": ["A learned potential took the relaxation's first steps, and DFT finished it. No distortion of lower symmetry was looked for, except any that an order of spins or orbitals brings, so the crystal may be unstable against one.", "The values with spin–orbit coupling rest on a further run, with no atom moved. All the others leave it out.", "The hull is built from a list of measured and predicted phases of these elements, in the same method. Most of those were relaxed by a learned potential and then loosely by DFT, which in a few left the potential's cell as it was.", "In our tests the cohesive energies of 22 transition metals missed by 0.4 eV per atom on average, and a compound carries its elements' errors in proportion.", "The states at the Fermi level are averaged over about 0.1 eV.", "A label such as Te1 counts that element's sites, in the structure's order.", "The formation energy is relative to bcc Cs, hcp Sc (ferromagnetic in r²SCAN+rVV10, unlike the real metal; the moments lower that metal by about 40 meV per Sc atom), fcc In and trigonal Te.", "Our list of phases has no other structure of this formula, so none was compared."], "structure": {"cell": {"a": 9.664, "b": 4.153, "c": 11.742, "beta": 110.95}, "sites": [["Cs", "2e", 0.2229, 0.25, 0.2782], ["Sc", "2e", 0.6327, 0.25, 0.1505], ["In", "2e", 0.1219, 0.25, 0.5739], ["Te", "2e", 0.1385, 0.25, 0.8196], ["Te", "2e", 0.5921, 0.25, 0.8938], ["Te", "2e", 0.6598, 0.25, 0.4113]], "relaxed_in": "r²SCAN+rVV10", "before_relaxation": {"source": "a calculated one from the Alexandria database", "space_group": "P2_1/m", "cell": {"a": 9.852, "b": 4.199, "c": 11.953, "beta": 111.78}, "sites": [["Cs", "2e", 0.223, 0.25, 0.2766], ["Sc", "2e", 0.6312, 0.25, 0.15], ["In", "2e", 0.1221, 0.25, 0.5748], ["Te", "2e", 0.144, 0.25, 0.8209], ["Te", "2e", 0.5917, 0.25, 0.8953], ["Te", "2e", 0.6591, 0.25, 0.4065]]}}, "values": {"formation_energy_eV_per_atom": -1.101, "energy_above_hull_meV_per_atom": 54, "cohesive_energy_eV_per_atom": 3.63, "band_gap_eV": 0.0, "states_at_fermi_level_per_eV_per_atom": 0.31, "unenhanced_sommerfeld_coefficient_mJ_per_K2_per_mol_of_atoms": 0.73, "density_g_per_cm3": 5.1, "volume_Å3_per_atom": 36.68, "magnetic_order": "none", "formation_energy_with_spin_orbit_eV_per_atom": -1.099, "band_gap_with_spin_orbit_eV": 0.0, "states_at_fermi_level_with_spin_orbit_per_eV_per_atom": 0.23, "dimensions_of_bonding": 3, "is_polar": false, "nearest_neighbours_Å": {"In–Te": 2.83, "Sc–Te": 2.9, "Cs–Te": 3.76}, "neighbours": {"Cs": "7 Te at 3.76 to 3.99 Å and 1 In at 3.93 Å", "Sc": "6 Te at 2.90 to 2.98 Å [ScTe₆ octahedron, angles 87 to 95°]", "In": "3 Te (1 at 2.83 and 2 at 2.92 Å) and 2 In at 3.16 Å [InTe₃, with angles of 91 and 99°]", "Te1": "1 In at 2.83 Å, 2 Sc at 2.96 Å and 2 Cs at 3.87 Å", "Te2": "3 Sc (1 at 2.90 and 2 at 2.91 Å) and 2 Cs at 3.76 Å", "Te3": "2 In at 2.92 Å, 1 Sc at 2.98 Å and 3 Cs (1 at 3.94 and 2 at 3.99 Å)"}, "shortest_distances_of_other_pairs_Å": {"Sc–In": 3.86}, "lowest_mixture_of_other_formulas": [{"formula": "CsSc3Te5", "space_group": "Pnma", "share_of_atoms": 0.5, "formation_energy_eV_per_atom": -1.49, "structure_is_by_analogy": true}, {"formula": "CsInTe2", "space_group": "I4/mcm", "share_of_atoms": 0.444, "formation_energy_eV_per_atom": -0.921, "structure_is_by_analogy": true}, {"formula": "In", "share_of_atoms": 0.056}], "energy_above_that_mixture_meV_per_atom": 54}, "notes_on_the_results": {"notes": ["Through its 6 Te, Sc shares edges with 4 Sc and 2 In. Through its 3 Te, In shares edges with 2 Sc, and corners with 2 In (In–Te–In 91°). That count leaves out Cs.", "The CsInTe₂ in the mixture lies 4 meV per atom below a measured form, which is in space group C2/c (COD 4336326).", "No lower state came from starting with parallel spins."], "on_the_method": {"known_error": "On compounds with a large volume per atom in our tests, it missed measured formation enthalpies by 0.06 eV per atom and volumes by 1.7% on average. Its competing phases and elements may have used any of our builds. Put on one zero, their energies agreed within 0.13 meV per atom in nine of ten, but about one magnetic run in fifty ended in another state."}}, "run_times": {"relaxation_and_ground_state": ["The learned potential PET-MAD, first guess at the structure, which DFT may not use (12 atoms): 15 s on 4 vCPUs (AMD EPYC).", "r²SCAN+rVV10 single point (12 atoms, 24 k-points, spin-polarised): 54 s on 4 vCPUs (Intel Xeon).", "r²SCAN+rVV10 single point, 3 runs (12 atoms, 72 k-points, light settings): from 10 s to 16 s (spin-polarised) on 16 vCPUs (Intel Xeon), summing to 39 s.", "r²SCAN+rVV10 relaxation, 2 runs (12 atoms): 38 s (200 k-points, 6 steps) and 57 s (96 k-points, 8 steps) on 16 vCPUs (Intel Xeon).", "r²SCAN+rVV10 single point with band energies (12 atoms, 120 k-points, bands at 164 k-points): 30 s on 16 vCPUs (Intel Xeon).", "r²SCAN+rVV10 single point with density of states (12 atoms, 48 k-points, 384-point k-mesh for the density of states): 10 s on 16 vCPUs (AMD EPYC).", "r²SCAN+rVV10+SOC single point with density of states (12 atoms, 48 k-points, 384-point k-mesh for the density of states): 84 s on 16 vCPUs (Intel Xeon).", "Together these used 73 vCPU-minutes."]}}